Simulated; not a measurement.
{"formula": "Ca2AlGeP", "space_group": "P2_1/m", "property": "lattice thermal conductivity", "of": {"temperature_K": 300}, "method": {"name": "the phonons' Boltzmann equation with three-phonon, four-phonon and isotope scattering, and wave-like tunnelling between branches, on forces from r²SCAN", "program": "The DFT code, phono3py 4.13 and FourPhonon 1.3, with our own scripts for the force constants", "known_error": "In our test of r²SCAN near 300 K on 44 crystals that are bonded in three dimensions, it lay typically 13% above single crystals' measured values and 50% above polycrystals', and one in ten was off by a factor of 2."}, "notes": ["The crystal is taken as perfectly ordered, and any mixing of its elements on one kind of site, as in a solid solution, would usually lower the conductivity, and greatly if their masses differ widely.", "The conductivity is a mean over directions, for the perfect lattice as it is at 0 K, whether or not that survives to this temperature.", "The force constants were fitted to the forces in 142 randomly displaced supercells, without the long-range forces of Born charges, for which the crystal's gap in r²SCAN is too narrow.", "The strongest bonds set the cubic forces' share, which says little of a loosely held atom.", "The carriers' medians are weighted by the heat that each mode carries, and that of the free path needn't be the product of the other two. These medians follow whichever modes still carry the heat, so more scattering can raise them.", "Branches are counted from the lowest at each wavevector.", "The phonons' mesh has 945 wavevectors, and a listed mode's share of the heat is that of all its equivalent wavevectors together. The modes nearest Γ also stand for the longer waves that the mesh misses, so their shares, and those of the lowest frequencies, depend on the mesh. The four-phonon rates are sampled at random, so the lifetime and share of a mode that is scattered mostly that way can be far off.", "Tunnelling between branches is in the conductivity, and is left out of the shares of the heat and of the medians.", "An element's sites are numbered in the order in which the structure lists them.", "Wavevectors q are in the reciprocal axes of the conventional cell."], "caution": "The crystal's structure or ground state is in some doubt; see the notes after the results.", "structure": {"cell": {"a": 6.63, "b": 4.219, "c": 8.521, "beta": 94.52}, "sites": [["Ca", "2e", 0.1444, 0.25, 0.3533], ["Ca", "2e", 0.2387, 0.25, 0.915], ["Al", "2e", 0.5215, 0.25, 0.636], ["Ge", "2e", 0.699, 0.25, 0.3742], ["P", "2e", 0.7692, 0.25, 0.8594]], "relaxed_in": "r²SCAN", "starting_structure": "a calculated one from the Alexandria database"}, "values": {"conductivity_W_per_m_K": 2.1, "conductivity_by_axis_W_per_m_K": {"a": 1.7, "b": 3.0, "c": 1.7}, "isotopically_pure_conductivity_W_per_m_K": 2.2, "conductivity_in_100_nm_grains_W_per_m_K": 1.6, "conductivity_by_axis_within_one_100_nm_grain_W_per_m_K": {"a": 1.3, "b": 2.3, "c": 1.2}, "frequency_below_which_heat_is_carried_in_100_nm_grains_cm-1": {"50%": 78, "90%": 191}, "percent_of_heat_by_the_lowest_three_branches_in_100_nm_grains": 52, "lattice_thermal_diffusivity_mm2_per_s": 1.3, "isochoric_heat_capacity_MJ_per_m3_K": 1.6, "heat_carriers": {"median_free_path_nm": 17, "median_speed_km_per_s": 2.9, "median_lifetime_ps": 5.3, "percent_of_heat_capacity_that_carries_half_the_heat": 0.78}, "frequency_below_which_heat_is_carried_cm-1": {"50%": 49, "90%": 159}, "percent_of_heat_by_frequency_cm-1": {"0 to 25": 15, "25 to 50": 36, "50 to 75": 11, "75 to 100": 9, "100 to 125": 11, "125 to 150": 8, "150 to 175": 3, "175 to 200": 2, "200 to 225": 2, "225 to 250": 1, "over 250": 4}, "percent_of_heat_by_branch": {"1": 19, "2": 24, "3": 21, "4": 3, "5": 4, "6": 5, "7 to 30": 23}, "modes_that_carry_the_most_heat": [{"branch": 3, "at": "q = (0, 1/15, 0)", "equivalent_wavevectors": 2, "frequency_cm-1": 32, "speed_km_per_s": 6.1, "lifetime_ps": 38, "percent_of_heat": 4.7}, {"branch": 3, "at": "q = (0, 0, 1/7)", "equivalent_wavevectors": 2, "frequency_cm-1": 33, "speed_km_per_s": 5.8, "lifetime_ps": 28, "percent_of_heat": 3.4}, {"branch": 2, "at": "q = (1/9, 0, 0)", "equivalent_wavevectors": 2, "frequency_cm-1": 19, "speed_km_per_s": 3.3, "lifetime_ps": 73, "percent_of_heat": 2.9}, {"branch": 3, "at": "q = (1/9, 0, 0)", "equivalent_wavevectors": 2, "frequency_cm-1": 27, "speed_km_per_s": 5.1, "lifetime_ps": 27, "percent_of_heat": 2.5}, {"branch": 3, "at": "q = (1/9, 1/15, 0)", "equivalent_wavevectors": 4, "frequency_cm-1": 44, "speed_km_per_s": 5.7, "lifetime_ps": 12, "percent_of_heat": 2.3}, {"branch": 2, "at": "q = (0, 1/15, 1/7)", "equivalent_wavevectors": 4, "frequency_cm-1": 28, "speed_km_per_s": 3.5, "lifetime_ps": 28, "percent_of_heat": 2.1}, {"branch": 2, "at": "q = (0, 1/15, 0)", "equivalent_wavevectors": 2, "frequency_cm-1": 19, "speed_km_per_s": 3.6, "lifetime_ps": 43, "percent_of_heat": 1.9}, {"branch": 2, "at": "q = (1/9, 1/15, −1/7)", "equivalent_wavevectors": 4, "frequency_cm-1": 34, "speed_km_per_s": 3.6, "lifetime_ps": 25, "percent_of_heat": 1.9}], "heat_capacity_weighted_anharmonic_linewidth_percent_of_frequency": 3.2, "cubic_forces_at_classical_thermal_displacements_percent_of_harmonic": 19, "four_phonon_percent_of_heat_carrying_phonons_scattering": 16, "tunnelling_percent_of_conductivity": 9}, "ground_state": {"method": "r²SCAN", "program": "dft", "energy_above_hull_meV_per_atom": 36, "magnetic_order": "none"}, "notes_on_the_results": {"notes": ["The conductivity would be 25% higher without four-phonon scattering, and 1% lower in the relaxation-time approximation.", "Our own correction for the longest sound waves, which phono3py's mesh samples poorly, gives 13% of the conductivity.", "The grains' walls are taken to scatter every phonon. The conductivity in grains includes 0.20 W/(m K) of tunnelling, which was calculated again with the walls' scattering added to the modes' widths. The values by axis within one grain include tunnelling.", "Tunnelling isn't calculated again for the mean values without four-phonon scattering and with one isotope of each element, but is held at 0.20 W/(m K).", "By the fitted force constants, the lowest optical mode at Γ is 68 cm⁻¹, with 73% of its kinetic energy on Ca (64% on Ca2), 12% on P and 10% on Ge; and the lowest mode of the waves that double the cell, at q = (1/2, 0, 1/2), is 39 cm⁻¹, with 41% of its kinetic energy on Ca (37% on Ca2), 24% on Ge, 20% on P and 15% on Al. Under 40 cm⁻¹ the fit can be off by tens of cm⁻¹, and can hide a weak instability. A mode can be low because its atoms are heavy, so these shares needn't show which atom is held most loosely.", "A separate calculation of its harmonic spectrum, by frozen waves, found no imaginary mode at its own wavevectors.", "The remaining notes are on the crystal's structure and ground state.", "In r²SCAN, a gap as narrow as this crystal's is often half the real one, or less."]}, "run_times": {"this_property": ["Drawing of randomly displaced supercells: 2 s on 4 vCPUs (AMD EPYC).", "r²SCAN single point, 146 runs: from 11 s (30 atoms, 24 k-points) to 51 s (50 atoms, 48 k-points) on 16 vCPUs (AMD EPYC), summing to 54 min.", "phono3py and FourPhonon, phonon Boltzmann transport with three-phonon scattering and randomly sampled four-phonon processes, after a fit of force constants to given forces (10 atoms, 945 three-phonon q-points): 4.9 min on 16 vCPUs (AMD EPYC).", "Together these used 16 vCPU-hours."]}}